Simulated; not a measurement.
{"material": "amorphous Sn₄₈In₃₂W₂₀ oxide", "family": "amorphous oxide semiconductors", "design": {"base": "Sn", "second": "In", "second_percent": 32, "third": "W", "third_percent": 20, "fourth": null, "fourth_percent": 0}, "nominal_atomic_percent": {"In": 10.53, "O": 67.11, "Sn": 15.79, "W": 6.58}, "method": "The learned potential PET-MAD-S 1.6 cooled 6 melts of about 101 atoms (starting temperature 3500 to 3700 K) at 76 to 82 K/ps, with its pressure corrected to DFT's, to 45% of their starting temperature, and then to 300 K in a few ps. r²SCAN+rVV10 then relaxed each glass's atoms and volume at 0 K. Springs kept the hot anions from pairing. So fast a quench leaves more disorder than a real glass has, and the composition may really crystallise or unmix. VASP then calculated the cells in r²SCAN+rVV10 at one k-point, without spin. A cell counts as relaxed if no force is over 0.15 eV/Å. A learned potential proposes how the ions follow a strain or a field, and directions in which it slides are pinned. That can leave one cell's modulus a fifth too high. The moduli are Voigt's averages, an upper bound. Neighbours are counted within 1.32 times the cation's usual distance to its three nearest anions, and their means are over the cations. The mean bond length averages each kind of bond's median. The formation energy is from the elements' crystals and molecules, whose runs had their own cutoff and k-meshes, with no correction. The electrons' responses are plain r²SCAN's. ε∞ is from our DFT code, by perturbation theory on a 3×3×3 mesh, with the cells as VASP had relaxed them. The ions' part of κ is VASP's, with Born charges from a finite field at one k-point. The spectrum is VASP's, of independent electrons on a 3×3×3 mesh, with the empty bands raised by HSE06's shift. Tauc's line is fitted where α is 30,000 to 200,000 per cm, and no gap is given where it ends well below the cells' lowest transitions. The index is at 633 nm, from our DFT code's ε∞, with that spectrum's dispersion.", "check_against_measurements": {"summary": "Against measurements on dense films and bulk glasses of oxides and oxynitrides, this method's mean error, and its root-mean-square error in a change, were: density 1% low and 5% (45 cases); Young's modulus 18% low and 21% (29 cases); index 1% high and 3% (34 cases); dielectric constant κ 3% low and 37% (76 cases); Tauc gap 13% low and 23% (31 cases, and 1 with no value). Over amorphous materials of all sorts, they were 1% high and 2% for 50 bond lengths, and 1% high and 13% for 53 coordination numbers. No formation energy or thermal conductivity was compared. Those cases had ε∞ from VASP's finite field at one k-point, so the index and κ with our DFT code's ε∞ haven't been compared with measurements.", "properties": {"density": {"bar": "met", "least_change_taken_as_resolved": "12%"}, "Young's modulus": {"bar": "missed, with an error in a change of 21% (23% among films), against a bar of 11% and 64% for predicting no change", "least_change_taken_as_resolved": "26%"}, "refractive index": {"bar": "missed, with an error in a change of 4.1% among films, against a bar of 3.5% and 19% for predicting no change", "least_change_taken_as_resolved": "7%"}, "dielectric constant κ": {"bar": "missed, with an error in a change of 37% (45% among films), against a bar of 15% and 90% for predicting no change", "least_change_taken_as_resolved": "57%"}, "mean bond length": {"bar": "missed, with an error in a change of 2.7% among films, against a bar of 2% and 22% for predicting no change", "least_change_taken_as_resolved": "4%"}, "mean coordination number": {"bar": "missed, with an error in a change of 13% (15% among films), against a bar of 10% and 69% for predicting no change", "least_change_taken_as_resolved": "17%"}}}, "density_g_per_cm3": {"mean": 6.711, "standard_error": 0.073, "cells": 6}, "youngs_modulus_gpa": {"mean": 105.522, "standard_error": 2.403, "cells": 6}, "refractive_index": {"mean": 2.112, "standard_error": 0.024, "cells": 4}, "static_dielectric_constant": {"mean": 15.09, "standard_error": 1.071, "cells": 4}, "tauc_gap_ev": {"mean": 3.292, "standard_error": 0.063, "cells": 4}, "mean_coordination": {"mean": 5.705, "standard_error": 0.043, "cells": 6}, "mean_bond_length_angstrom": {"mean": 2.056, "standard_error": 0.004, "cells": 6}, "formation_energy_ev_per_atom": {"mean": -1.879, "standard_error": 0.003, "cells": 6}, "reuss_lower_bound_on_youngs_modulus_gpa": 95.834, "neighbours": {"In": {"O": {"number": 5.875, "median_distance_angstrom": 2.163}}, "O": {"In": {"number": 0.922, "median_distance_angstrom": 2.163}, "Sn": {"number": 1.353, "median_distance_angstrom": 2.061}, "W": {"number": 0.522, "median_distance_angstrom": 1.852}}, "Sn": {"O": {"number": 5.75, "median_distance_angstrom": 2.061}}, "W": {"O": {"number": 5.325, "median_distance_angstrom": 1.852}}}, "spectrum": {"note": "Near and below the gap it includes the defect states that so fast a quench leaves.", "photon_energy_ev": [2.3, 2.8, 3.3, 3.8, 4.3, 4.8, 5.3, 5.8, 6.3], "epsilon_2": [0.0, 0.0, 0.062, 0.353, 0.823, 1.62, 2.58, 3.438, 3.54]}, "notes_on_the_results": {"remarks": ["HSE06's highest filled and lowest empty levels at Γ, which may be a defect's, lie 2.91, 2.89, 2.97, 3.10 eV apart in the cells. It puts the six levels on each side of the gap 1.09 eV further apart, on average, than r²SCAN does.", "Tauc's line is fitted to the cells' mean r²SCAN spectrum of independent electrons, raised by that much, where α is 30,000 to 200,000 cm⁻¹. α first reaches 10,000 cm⁻¹ at 3.45 eV and 100,000 cm⁻¹ at 4.50 eV.", "The cells' own indices are 2.074, 2.092, 2.179, 2.102, and those cells' mean density is 6.724 g/cm³."]}, "run_times": ["r²SCAN response to a field in our DFT code, 4 runs (101 to 102 atoms): 31 to 38 s each on one H100."]}